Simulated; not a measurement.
{"formula": "YPd2Si2", "space_group": "I4/mmm", "property": "vacancy", "of": {"defect": "Si vacancy", "charge": 0}, "method": {"name": "r²SCAN supercell, relaxed in a fixed cell", "program": "dft", "known_error": "In 25 pure metals the vacancy's energy was 0.3 eV from the measured one on average and up to 1.1 eV off; no alloy or metallic compound was checked, and of magnetic compounds only two oxides, whose O vacancies were 0.3 and 0.9 eV too high."}, "notes": ["It is in a supercell of 50 atoms that repeats every 9.3 Å.", "In the compound the chemical potential of Si is at most its element's, and wherever it is lower, the vacancy costs less by as much."], "structure": {"cell": {"a": 4.137, "c": 9.916}, "sites": [["Y", "2a", 0, 0, 0], ["Pd", "4d", 0, 0.5, 0.25], ["Si", "4e", 0, 0, 0.3828]], "relaxed_in": "r²SCAN", "starting_structure": "a calculated one from the Materials Project"}, "values": {"formation_energy_with_its_atom_put_in_its_element_eV": 2.34, "the_same_with_no_atom_moved_eV": 2.38, "element_as": "Si (space group Fd-3m)", "change_of_net_moment_muB": 0.0}, "ground_state": {"method": "r²SCAN", "program": "dft", "energy_above_hull_meV_per_atom": 0, "magnetic_order": "none"}, "notes_on_the_results": {"notes": ["Relaxing moves the nearest atoms: 1 Si by 0.07 Å inwards; 4 Pd by 0.01 Å inwards.", "A learned potential (PET-OMat) gave DFT its first guess, and found no other low minimum by pushing the atoms around this vacancy."]}, "run_times": {"this_property": ["The learned potential PET-OMat, relaxations of a supercell with a vacancy (49 atoms, 1 defect position): 21 s on 16 vCPUs (Intel Xeon).", "r²SCAN relaxation in a fixed cell, 2 runs (3×3×3 k-mesh, 4 steps): 29 s (49 atoms) and 60 s (50 atoms) on 16 vCPUs.", "r²SCAN single point, 5 runs: from 20 s (49 atoms, 3×3×3 k-mesh) to 5.5 min (49 atoms, 175 k-points) on 16 vCPUs, summing to 11 min.", "r²SCAN single point (5 atoms, 270 k-points): 12 s on 4 vCPUs (Intel Xeon).", "Together these used 3.5 vCPU-hours.", "Its runs, timed or not, include those on the perfect crystal, but not any shared ones behind its element's energy."]}}